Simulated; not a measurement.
{"formula": "Zr3Rh2PtAl3", "space_group": "P-62m", "property": "Bader charges", "method": {"name": "r²SCAN, with Bader's analysis of the density", "program": "our DFT code", "known_error": "In our tests on over 100 crystals, our DFT code's and VASP's mean charges of an element differed by 0.01 e in the median, and by about 0.3 e at most, in perchlorates, where our DFT code's match a calculation with all the electrons."}, "notes": ["A Bader charge is not an oxidation state: in a salt it's usually smaller, and in an alloy it also counts how the atoms share the space.", "Our own script averages the atoms' charges, and gives any maximum of the density on a bond between two like atoms of a non-metal or metalloid to those atoms.", "Electrons between the atoms, as in an electride, count as an atom's unless the density has a maximum there.", "The values leave out spin–orbit coupling."], "structure": {"cell": {"a": 7.128, "c": 3.553}, "sites": [["Zr", "3f", 0.4077, 0, 0], ["Rh", "2d", "1/3", "2/3", 0.5], ["Pt", "1a", 0, 0, 0], ["Al", "3g", 0.7418, 0, 0.5]], "relaxed_in": "r²SCAN", "starting_structure": "a calculated one from the Open Quantum Materials Database"}, "values": {"mean_charges_e": {"Zr": 1.62, "Rh": -2.65, "Pt": -3.58, "Al": 1.34}, "mean_basin_volumes_Å3": {"Zr": 14.1, "Rh": 27.0, "Pt": 31.7, "Al": 9.5}}, "ground_state": {"method": "r²SCAN", "program": "our DFT code", "energy_above_hull_meV_per_atom": 7, "magnetic_order": "none"}, "run_times": {"this_property": ["Our DFT code, r²SCAN single point with Bader charges (9 atoms, 686 k-points): 39 s on 4 vCPUs (AMD EPYC)."]}}